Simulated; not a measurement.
{"formula": "RbTi2Br9", "space_group": "P2/c", "property": "point defect", "of": {"defect": "interstitial Br"}, "method": {"name": "r²SCAN+rVV10 supercell at one k-point, searched from several starting structures in PBEsol, corrected for its size, and set against HSE06's band edges", "program": "VASP 6.6.1, with our DFT code for the band edges and the permittivity, and pydefect 0.10.1 for the correction"}, "notes": ["Charges from +1 to −1 were calculated, in a supercell of 48 atoms whose images lie 11.6 Å apart. There, at one mean-value k-point, away from Γ, VASP relaxed nine defect structures with PBEsol, and then, with r²SCAN+rVV10, the best at each charge that the defect held. A relaxation stops, often at its first step in the second functional, once it is predicted to gain under 4 meV more in the first or 8 meV in the second, and that gain is counted. One that runs out of steps may have up to 50 meV left. The size correction (after Kumagai and Oba) uses a static permittivity of 6.6 to 10.7 by axis.", "By these energies the crystal can't form from Br₂ at 1000 K and 1 bar (−1.08 eV for Br), so, of the growths that its competing phases allow, the one that needs the least of that gas is taken, whether or not it is the best. These energies put the crystal 5 meV per atom above its competing phases of other formulas, which is within the functional's error, so it is taken as level with them, which narrows the chemical potentials' range or fixes them. From its element at 0 K, whatever else that would form, it costs 0.93 eV less.", "The remaining notes are on the crystal's structure and ground state.", "The gap of a halide in r²SCAN+rVV10 is typically 25 to 35% too narrow, by our tests."], "caution": "Some of these results are doubtful; see the notes after them.", "structure": {"cell": {"a": 9.571, "b": 6.518, "c": 12.564, "beta": 113.09}, "sites": [["Rb", "2e", 0, 0.0856, 0.25], ["Ti", "4g", 0.3233, 0.245, 0.6321], ["Br", "2f", 0.5, 0.4571, 0.25], ["Br", "4g", 0.1067, 0.3985, 0.6534], ["Br", "4g", 0.2036, 0.0782, 0.0553], ["Br", "4g", 0.2944, 0.4022, 0.4541], ["Br", "4g", 0.4112, 0.0904, 0.8443]], "relaxed_in": "r²SCAN+rVV10", "starting_structure": "a guess, made by putting other elements into another crystal's structure, and relaxing or resizing it with learned potentials"}, "values": {"host_band_gap_eV": 2.69, "stable_charges": [1, 0, -1], "transition_levels": [{"charges": "+1/0", "above_valence_band_eV": 1.77, "below_conduction_band_eV": 0.93}, {"charges": "0/-1", "above_valence_band_eV": 2.0, "below_conduction_band_eV": 0.69}], "formation_energy_with_fermi_level_at_valence_band_top_eV": {"+1": 0.86, "0": 2.62, "-1": 4.62}, "formation_energy_with_fermi_level_in_mid_gap_eV": 2.2, "growth_for_these_energies": {"chemical_potentials_from_elements_at_0_K_eV": {"Br": -0.93}, "in_equilibrium_with": ["the phases into which the crystal would decompose, in its place", "solid TiBr₄ (structure by analogy)", "solid TiBr₃ from the Materials Project"]}, "unpaired_electrons": {"+1": 0, "0": 1, "-1": 0}, "capture_of_a_carrier": {"charge_before": -1, "captures": "hole", "zero_phonon_line_eV": 2.0, "relaxation_energy_eV": 0.65, "mean_phonon_energy_meV": null, "huang_rhys_factor": null, "classical_barrier_to_nonradiative_capture_eV": null, "emission_peak_if_radiative_eV": 1.35, "emission_width_at_300_K_eV": 0.44}}, "ground_state": {"method": "r²SCAN+rVV10", "program": "our DFT code", "energy_above_hull_meV_per_atom": 5, "magnetic_order": "none"}, "notes_on_the_results": {"notes": ["Aligned by the mean electrostatic potential, HSE06's valence-band top lies 0.44 eV below r²SCAN+rVV10's, and its conduction-band bottom 0.43 eV above r²SCAN+rVV10's, whose gap is 1.82 eV with the supercell's settings. Unless it is said below, a deep level stays put while those edges move, so its depth changes by that edge's shift.", "At a charge of −1, it has 1 Rb at 3.08 Å and 5 Br at 3.08 to 3.27 Å, and 2 Br atoms have moved 0.7 to 0.9 Å away from it. At a charge of 0, with one unpaired electron and 68% of the atoms' spin on one Br and two Ti, it has 2 Br at 2.68 Å, and 2 Br atoms have moved 0.8 Å away from it. At a charge of +1, it has 2 Br at 2.52 Å, and 2 Br atoms have moved 0.7 Å away from it.", "At a charge of −1 the defect can capture a hole from the valence-band top, which frees 2.00 eV. The atoms then rearrange, by 61.8 amu^½ Å in mass-weighted distance, and give 0.65 eV to phonons, so the emission peaks at 1.35 eV. Of that relaxation, 0.15 eV is the correction for the cell's size, mostly for the ions' polarisation beyond it. The motion and its forces are only those within the cell. An atom moves by 1.5 Å or more, so that distance is too long if a like site lies nearer. By the forces that set off that motion, the phonons' mean energy is 15 meV, and so the Huang–Rhys factor is 43. That makes the band 0.23 eV wide at half its height in the cold, and 0.44 eV at 300 K. The two states' parabolas cross 0.71 eV up, which is the classical barrier to capture without light. Any error in HSE06's gap passes into these energies. One pair of parabolas doesn't describe so long a move, so the phonons' energy, the Huang–Rhys factor and the barrier can't be trusted. The hole is taken from its band's edge, though by this method it first traps itself in this crystal, by 0.25 eV, which would lower the zero-phonon line by as much. In our tests in GaN, this method's emission peaks were 0.15 to 0.9 eV too low.", "The charge 0 is stable by only 0.12 eV, which is within this method's error, so it may not be stable at all. Each charge's spin was chosen at a k-point that splits degenerate levels, and in PBEsol unless another came close there, so a higher one may be the true one. Only its likeliest places were calculated, so a lower one may have been missed. Only the nearest neighbours are listed, so longer bonds may be left out. HSE06 often makes so wide a gap too narrow, by a few tenths of an eV or, in the widest, by over 2 eV, so levels may lie further from one edge or both than is given, and one just inside the true gap may be missed. The edges' error also passes into the formation energies of charged states, and of those with a shallow or localised carrier."], "on_the_method": {"known_error": "This sort of defect wasn't checked systematically, but donors' levels deeper than 0.1 eV were 0.4 eV from measured ones on average, and anion vacancies' 0.6 eV; formation energies were 0.5 eV off for Schottky and Frenkel pairs, nearly all in halides, and a like calculation of neutral oxygen vacancies was 0.8 eV off."}}, "run_times": {"this_property": ["Our DFT code, r²SCAN single point (24 atoms, 12 k-points): 10 s on 4 vCPUs (Intel Xeon).", "Our DFT code, r²SCAN single point (24 atoms, 60 k-points): 14 s on 16 vCPUs (Intel Xeon).", "Our DFT code, r²SCAN single point with band energies, 4 runs (24 atoms): from 10 s (45 k-points, bands at 4 k-points) to 16 s (12 k-points, bands at 55 k-points) on 16 vCPUs, summing to 54 s.", "Our DFT code, HSE06 single point with band energies (24 atoms, 12 k-points, bands at 3 k-points): 2.4 min on 32 vCPUs (Intel Xeon).", "Our DFT code, r²SCAN DFPT Γ-point phonons, permittivity and Born charges with their ground state (24 atoms, 24 k-points, further k-points of its own for the field's response): 94 s on 16 vCPUs (AMD EPYC).", "pydefect, finite-size charge corrections, 10 runs: 2 to 3 s each on 4 vCPUs, summing to 21 s.", "Its runs, timed or not, include those on the perfect crystal, and any on an element, but not those behind its hull of competing phases."]}}